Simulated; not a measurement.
{"property": "core-level binding energies and their shifts (XPS)", "surface": "amorphous HfO₂ with 6.7 F per nm²", "species": "SiMe2(NMe2)2 (bis(dimethylamino)dimethylsilane), adsorbed whole. 2 of its N are each bonded to 1 Hf of the surface.", "structure_from": "r²SCAN+rVV10 in our DFT code relaxed it, after a search with a learned potential. It's the lowest structure found in which the adsorbate stays whole, and its reactions, which may lead lower, weren't searched for. In that functional it lies at -2.00 eV from the clean slab and the free adsorbate.", "slab": "The slab was cut from a glass that the learned potential PET-MAD-S 1.6 quenched from the melt, and that r²SCAN+rVV10 relaxed to zero stress. Its lower part is held, and carries three split water molecules. That potential placed the water, and annealed the slab, and r²SCAN+rVV10 then chose among several forms. The top's F atoms took the places of the hydroxyls from four split water molecules. Here its cell has 55 O, 28 Hf, 8 F, 24 H, Si, 6 C and 2 N in all, on 1.19 nm², which makes 0.84 of the added species per nm². This is one patch of 1.2 nm² of one glass, whose sites differ from each other and from other patches'. The clean face is metastable, as a rearranged form of a slab of 97 atoms lies about 0.3 eV lower in r²SCAN+rVV10.", "definition": "A binding energy is the energy that takes one electron out of that atom's core shell, with the other electrons relaxed and the nuclei held, as in the main line of an X-ray photoelectron spectrum (XPS). It counts from the clean face's vacuum level, with the substrate's own lines held where they are on the clean face, as spectra are aligned in practice. A measured spectrum counts from the sample's Fermi level, and so lies several eV lower, so it's the distances between the lines here, the substrate's included, that compare with one. A shift is this line less the other, so that a positive one is a higher binding energy. Its initial-state part is the change in the depth of the shell's Kohn–Sham level without a hole, and its final-state part is the rest, which is negative where the hole is better screened. Satellites, multiplets and vibrations are left out.", "method": "Plane-wave PAW DFT in VASP 6.6.1, in r²SCAN, HSE06 and PBEsol, all on that one structure, with a cutoff of 450 eV, real-space projectors, Gaussian smearing of 0.05 eV, the Γ point, and the Coulomb kernel cut off across the vacuum. The PAW files are O, Hf_sv_GW, F, H, Si_GW, C and N_GW. Each energy is the difference of two self-consistent total energies, with and without the hole (ΔSCF). The hole is spherical and has no spin, and the rest of the core is frozen. The runs have no spin. The electron leaves the slab. Our own classical correction turns the thin slab, with a hole in every cell, into a thick solid with one hole. It treats the hole as a charge in a layered dielectric (after Komsa and Pasquarello, Phys. Rev. Lett. 110, 095505, 2013), whose permittivity is the slab's own answer to a field in r²SCAN. With a hole the bands' fillings are held, with few or no empty bands, so VASP's warnings of too few bands and of their order are expected. The energy is minimised until a step gains under 3 meV, or for at most 16 steps (twice, if those still gain over 30), in PBEsol from the ground state's orbitals, and then in each other functional from the last one's. That aims at the state which grows out of the ground state, though where the hole pulls an empty level down, electrons can drift into it. Charges are Bader's, from critic2, and count the hole's own. They're only a rough guide to a shift, since a hole makes its atom's basin swell, and the border between two atoms of one element moves easily. So a species' gain of Bader electrons overstates what the hole draws from the slab, most of all where its atom is bonded to the surface. A bond here is a distance within about 0.4 Å of the sum of two covalent radii.", "scale": "The calculation gives only differences, so each functional is made to match one measured line of each element, which no shift depends on: Si 2p3/2 at 107.1 eV in SiH4 gas (our estimate from the 107.3 eV that Ozaki et al., 2016 give for Si 2p, which we take for the doublet's centre); N 1s at 405.52 eV in NH3 gas (as given by Jana and Herbert, 2023); C 1s at 290.84 eV in CH4 gas (as given by Wang and Chong, 2025); Hf 4f7/2 at 14.2 eV from the Fermi level in hafnium (as given by the X-Ray Data Booklet), with HSE06 made to match r²SCAN on HfCl4 gas instead; O 1s at 539.9 eV in H2O gas (as given by Ozaki et al., 2016). ", "known_errors": "Our lab check was on OH, water and small molecules on oxides, half of them on TiO₂. r²SCAN missed 14 measured shifts between two lines of one element in one sample by 0.30 eV on average, or 11% of their mean size (HSE06 by 0.31 eV and PBEsol by 0.29 eV), and by 1.1 at most, and had the right sign in 14 of the 14 of 0.2 eV or more. It missed 4 distances between lines of unlike elements by 0.34 eV on average, or 0.16% (HSE06 by 0.26 eV and PBEsol by 0.53 eV), and by 0.5 at most. That met our own marks. It had no case like this one, with such a species on this sort of substrate, so these values' errors may be larger. A transition metal's own line in a compound is less sure: r²SCAN missed 6 measured shifts of Ti, Cr, Fe and Co between gases by 0.45 eV on average, or 18% (HSE06 by 0.30 eV). The scale of Hf is set in a metallic crystal, and carries over to other materials less well. On such scales r²SCAN's binding energies of gases were off from measurements by -0.1 to +0.1 eV for Sn, -1.2 to -0.3 eV for Ti, -1.1 to -0.3 eV for Cr, +0.3 to +0.4 eV for Fe and +0.2 to +0.9 eV for Co (at most 0.3%), and no other element was tested. A distance between such a line and another element's has that error too, and shifts between like compounds should be surer. On the molecules by which we chose the PAW files, r²SCAN's shifts differed on average from those of all-electron PySCF, whose whole core relaxes, by 0.18 eV for Si (7%; 6 molecules; 0.11 eV in the final-state part alone), 0.04 eV for N (1%; 8 molecules; 0.02 eV in the final-state part alone), 0.05 eV for C (1%; 10 molecules; 0.03 eV in the final-state part alone), 0.04 eV for Hf (2%; 3 molecules; 0.25 eV in the final-state part alone) and 0.03 eV for O (2%; 8 molecules; 0.05 eV in the final-state part alone). In tests on a few insulators and semiconductors, a line moved by 0.03 eV on average and 0.16 at most with the holes twice as far apart, at the same coverage (21 holes, in PBEsol); by 0.03 eV on average and 0.10 at most with a thicker slab (9 holes, in PBEsol); by 0.01 eV on average and 0.08 at most with a finer k-mesh (15 holes, in PBEsol); by 0.03 eV on average and 0.13 at most with a cutoff of 600 eV and exact projectors (9 holes, in r²SCAN). Between our thin slabs of one compound, the distance of the substrate's own lines from each other varies by up to about 0.4 eV (0.7 in SrTiO₃). No shift of a surface species from a free molecule was checked against measurements, and such a one also has the error of the face's vacuum level. The lines are for this coverage, and include the field of the species in the other cells. In three PBEsol tests outside metals, a quarter of the coverage moved a line by 0.14 to 0.37 eV, or 14 to 27% of the species' change to the vacuum level. A line also depends on its structure: bonds 0.02 Å shorter moved one molecule's Hf 4f by 0.22 eV.", "substrate": {"about": "Its own lines are of a hole on one atom near the clean slab's middle, which is only 7 Å under its outermost atoms, moved by their initial-state shifts to the mean of that element's atoms there.", "binding_energy_eV": {"Hf 4f7/2": {"r²SCAN": 21.88, "HSE06": 21.89, "PBEsol": 21.55}, "O 1s": {"r²SCAN": 535.63, "HSE06": 535.63, "PBEsol": 535.78}}, "standard_deviation_of_those_atoms'_levels_in_r²SCAN_eV": {"Hf": 0.26, "O": 0.31}, "electronic_permittivity_in_the_slab's_middle_in_r²SCAN": 4.3, "change_of_the_vacuum_level_from_the_clean_face's_in_r²SCAN_eV": -1.41}, "lines": [{"line": "Si 2p3/2", "atom": "Si1", "which_is": "Si in SiMe2(NMe2)2, bonded to 2 N and 2 C", "atoms_like_it_with_itself": 1, "bond_lengths_ang": {"N": [1.81, 1.81], "C": [1.86, 1.87]}, "height_over_the_clean_face's_outermost_heavy_atom_ang": 0.1, "binding_energy_eV": {"r²SCAN": 107.49, "HSE06": 107.57, "PBEsol": 107.39}, "shifts": [{"from": "free SiMe2(NMe2)2's Si bonded to 2 N and 2 C", "eV": {"r²SCAN": 1.55, "HSE06": 1.6, "PBEsol": 1.48}, "initial-state_part_in_r²SCAN_eV": 2.58, "final-state_part_in_r²SCAN_eV": -1.03}], "in_r²SCAN": {"bader_charge_without_and_with_the_hole_e": [2.9, 2.24], "species'_gain_of_bader_electrons_with_the_hole": 0.12, "correction_for_the_hole's_images_already_included_eV": 2.97}}, {"line": "N 1s", "atom": "N2", "which_is": "N in SiMe2(NMe2)2, bonded to 2 C and Si, and to Hf of the surface", "atoms_like_it_with_itself": 2, "bond_lengths_ang": {"C": [1.49, 1.5], "Si": [1.81], "surface Hf": [2.58]}, "height_over_the_clean_face's_outermost_heavy_atom_ang": -0.2, "binding_energy_eV": {"r²SCAN": 405.24, "HSE06": 405.33, "PBEsol": 405.33}, "shifts": [{"from": "free SiMe2(NMe2)2's N bonded to 2 C and Si", "eV": {"r²SCAN": 1.58, "HSE06": 1.65, "PBEsol": 1.51}, "initial-state_part_in_r²SCAN_eV": 2.84, "final-state_part_in_r²SCAN_eV": -1.26}], "in_r²SCAN": {"bader_charge_without_and_with_the_hole_e": [-1.49, -1.3], "species'_gain_of_bader_electrons_with_the_hole": 0.14, "range_of_the_like_atoms'_initial-state_shifts_from_this_one_eV": [0.0, 0.08], "correction_for_the_hole's_images_already_included_eV": 2.94}}, {"line": "C 1s", "atom": "C3", "which_is": "C in SiMe2(NMe2)2, bonded to 3 H and N", "atoms_like_it_with_itself": 4, "bond_lengths_ang": {"H": [1.09, 1.09, 1.1], "N": [1.5]}, "height_over_the_clean_face's_outermost_heavy_atom_ang": 0.4, "binding_energy_eV": {"r²SCAN": 291.72, "HSE06": 291.77, "PBEsol": 291.65}, "shifts": [{"from": "free SiMe2(NMe2)2's C bonded to 3 H and N", "eV": {"r²SCAN": 0.68, "HSE06": 0.72, "PBEsol": 0.64}, "initial-state_part_in_r²SCAN_eV": 1.69, "final-state_part_in_r²SCAN_eV": -1.01}], "in_r²SCAN": {"bader_charge_without_and_with_the_hole_e": [0.3, -0.8], "species'_gain_of_bader_electrons_with_the_hole": 0.09, "range_of_the_like_atoms'_initial-state_shifts_from_this_one_eV": [-0.15, 0.22], "correction_for_the_hole's_images_already_included_eV": 2.98}}, {"line": "C 1s", "atom": "C4", "which_is": "C in SiMe2(NMe2)2, bonded to 3 H and Si", "atoms_like_it_with_itself": 2, "bond_lengths_ang": {"H": [1.09, 1.09, 1.09], "Si": [1.86]}, "height_over_the_clean_face's_outermost_heavy_atom_ang": 0.2, "binding_energy_eV": {"r²SCAN": 290.51, "HSE06": 290.58, "PBEsol": 290.5}, "shifts": [{"from": "free SiMe2(NMe2)2's C bonded to 3 H and Si", "eV": {"r²SCAN": 0.93, "HSE06": 0.98, "PBEsol": 0.86}, "initial-state_part_in_r²SCAN_eV": 1.85, "final-state_part_in_r²SCAN_eV": -0.92}], "in_r²SCAN": {"bader_charge_without_and_with_the_hole_e": [-0.74, -1.42], "species'_gain_of_bader_electrons_with_the_hole": 0.08, "range_of_the_like_atoms'_initial-state_shifts_from_this_one_eV": [0.0, 0.06], "correction_for_the_hole's_images_already_included_eV": 2.97}}, {"line": "Hf 4f7/2", "atom": "Hf5", "which_is": "surface Hf bonded to 5 O and F, and to N of the species", "atoms_like_it_with_itself": 1, "bond_lengths_ang": {"O": [1.99, 2.04, 2.09, 2.17, 2.47], "F": [2.07], "species N": [2.51]}, "height_over_the_clean_face's_outermost_heavy_atom_ang": -3.4, "binding_energy_eV": {"r²SCAN": 22.33, "HSE06": 22.35, "PBEsol": 21.96}, "shifts": [{"from": "the substrate's own line", "eV": {"r²SCAN": 0.45, "HSE06": 0.46, "PBEsol": 0.41}, "initial-state_part_in_r²SCAN_eV": 0.43, "final-state_part_in_r²SCAN_eV": 0.02}], "in_r²SCAN": {"bader_charge_without_and_with_the_hole_e": [2.64, 2.77], "correction_for_the_hole's_images_already_included_eV": 2.51}}, {"line": "Hf 4f7/2", "atom": "Hf6", "which_is": "surface Hf bonded to 3 O and 4 F, and to N of the species", "atoms_like_it_with_itself": 1, "bond_lengths_ang": {"O": [2.02, 2.03, 2.03], "F": [2.23, 2.25, 2.27, 2.33], "species N": [2.58]}, "height_over_the_clean_face's_outermost_heavy_atom_ang": -2.6, "binding_energy_eV": {"r²SCAN": 22.71, "HSE06": 22.75, "PBEsol": 22.31}, "shifts": [{"from": "the substrate's own line", "eV": {"r²SCAN": 0.82, "HSE06": 0.87, "PBEsol": 0.76}, "initial-state_part_in_r²SCAN_eV": 0.74, "final-state_part_in_r²SCAN_eV": 0.08}], "in_r²SCAN": {"bader_charge_without_and_with_the_hole_e": [2.7, 2.85], "correction_for_the_hole's_images_already_included_eV": 2.57}}], "agreement_of_the_functionals": {"shifts_whose_sign_they_agree_on": 6, "shifts_whose_sign_they_disagree_on": 0, "their_mean_span": "0.10 eV, or 10% of the shifts' mean size"}, "clean_face's_top_atoms'_binding_energies_in_r²SCAN_eV": ["Hf bonded to 5 O and F, 3.2 Å deep: 22.53", "Hf bonded to 6 O and F, 3.5 Å deep: 22.35", "Hf bonded to 5 F and O, 1.8 Å deep: 23.44", "Hf bonded to 3 O and 4 F, 2.7 Å deep: 22.87", "Hf bonded to 4 O and 2 F, 3.4 Å deep: 22.77"], "structure": {"about": "In Å, with z along the outward normal. The atoms with lines are numbered, and the rest of the species and the slab's nearest atoms follow.", "cell_ang": [[11.045, 0.0, 0.0], [-0.301, 10.819, 0.0], [0.0, 0.0, 26.0]], "atoms": ["Si1 0.00 0.00 0.00", "N2 -1.62 0.75 -0.29", "C3 -2.63 -0.18 0.30", "C4 -0.03 -1.86 0.04", "Hf5 0.80 -0.28 -3.49", "Hf6 -2.35 1.04 -2.75", "H 0.99 -2.25 0.04", "H -0.48 -2.20 0.98", "H -0.57 -2.31 -0.79", "C 0.55 0.53 1.71", "H -0.24 0.34 2.43", "H 0.83 1.59 1.79", "H 1.41 -0.06 2.02", "C -1.78 2.03 0.46", "H -2.74 2.47 0.22", "H -1.74 1.86 1.54", "H -1.01 2.74 0.18", "H -3.62 0.26 0.19", "H -2.43 -0.33 1.37", "H -2.62 -1.14 -0.21", "C 2.59 0.15 -0.71", "N 1.24 0.58 -1.17", "C 1.29 2.07 -1.26", "H 2.66 -0.93 -0.63", "H 2.83 0.60 0.26", "H 3.34 0.47 -1.43", "H 0.34 2.47 -1.61", "H 2.05 2.35 -1.99", "H 1.55 2.51 -0.30", "O -0.03 -0.89 -5.19", "O -0.57 1.40 -3.63", "O -3.22 2.23 -4.15", "O -2.65 -0.31 -4.23", "O 1.78 1.25 -4.42", "F -0.89 -0.74 -2.37", "O 2.81 -0.85 -3.41", "F -3.74 -0.59 -2.14", "F -1.83 3.12 -2.06", "F -4.14 2.08 -1.82", "F -2.73 4.87 -0.12", "O 1.16 -2.70 -3.80", "F -0.23 5.11 -1.78", "O 1.29 4.19 -3.97", "F -1.53 6.65 -3.00", "O 5.52 0.65 -3.69", "O 3.97 2.61 -4.48", "Hf 3.70 0.53 -4.76", "Hf 3.28 4.58 -4.14", "Hf -5.09 2.75 -3.60", "Hf 0.36 2.64 -5.13", "Hf -4.50 -1.23 -4.02", "Hf 0.65 -2.63 -5.98", "Hf -2.39 5.06 -1.99"]}, "run_times": ["the ground state of a slab in VASP, in PBEsol and then r²SCAN and then HSE06, with its answer to a field (124 atoms): 2,681 s on 16 vCPUs (AMD EPYC).", "a core hole of a slab in VASP, in PBEsol and then r²SCAN and then HSE06, 6 runs (124 atoms): 1,368 to 2,147 s each on 16 vCPUs (AMD EPYC, Intel Xeon)."]}